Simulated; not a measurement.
{"formula": "MgGeP2", "space_group": "I-42d", "property": "point defect", "of": {"defect": "Ge on Mg's site"}, "method": {"name": "HSE06 supercell at one k-point, with the atoms held where r²SCAN left them after a search in PBEsol, and corrected for its size", "program": "VASP 6.6.1, with our DFT code for the band gap and the permittivities, and pydefect 0.10.1 for the correction", "known_error": "This sort of defect wasn't checked systematically, but donors' levels deeper than 0.1 eV were 0.3 eV from measured ones on average, and anion vacancies' 0.5 eV."}, "notes": ["Charges from +2 to −2 were calculated, in a supercell of 48 atoms whose images lie 10.5 Å apart. There, at one mean-value k-point, away from Γ, VASP relaxed 17 defect structures with PBEsol, and then, with r²SCAN, the best at each charge that the defect held. A relaxation stops, often at its first step in the second functional, once it is predicted to gain under 4 meV more in the first or 8 meV in the second, and that gain is counted. One that runs out of steps may have up to 50 meV left. The size correction (after Kumagai and Oba) uses a static permittivity of 10.4 to 11.0 by axis.", "Only the nearest neighbours are listed, so longer bonds may be left out.", "The remaining notes are on the crystal's structure and ground state.", "The gap in r²SCAN is typically 20 to 30% too narrow, by our tests."], "caution": "Some of these results are doubtful; see the notes after them.", "structure": {"cell": {"a": 5.765, "c": 10.616}, "sites": [["Mg", "4a", 0, 0, 0], ["Ge", "4b", 0, 0, 0.5], ["P", "8d", 0.2804, 0.25, 0.125]], "relaxed_in": "r²SCAN", "starting_structure": "a calculated one from the Materials Project"}, "values": {"host_band_gap_eV": 2.11, "stable_charges": [2, 1, 0], "transition_levels": [{"charges": "+2/+1", "above_valence_band_eV": 1.11, "below_conduction_band_eV": 1.0}, {"charges": "+1/0", "above_valence_band_eV": 1.33, "below_conduction_band_eV": 0.78}]}, "ground_state": {"method": "r²SCAN", "program": "our DFT code", "energy_above_hull_meV_per_atom": 4, "magnetic_order": "none"}, "notes_on_the_results": {"notes": ["VASP then ran HSE06 on five of the defect's structures and on the perfect cell, with the atoms held. Those are the states that were stable in r²SCAN or might become so, and the hybrid hasn't tested any other charge. The valence-band top is the perfect cell's highest level, moved by r²SCAN's step from its k-point to the true top, and the gap of 2.1 eV is HSE06's by our DFT code.", "As the Fermi level rises through the gap, the defect's charge goes from +2 to +1, then 0. (+2/+1) lies 1.11 eV above the valence-band top and 1.00 eV below the conduction-band bottom. (+1/0) lies 1.33 eV above the valence-band top and 0.78 eV below the conduction-band bottom. No negative state was found to be stable in the gap (though the crossing (0/−1) lies only 0.19 eV inside the conduction band).", "Counting from the valence-band top, the study from r²SCAN's energies, in the same gap, has (+2/+1) at 1.03 eV; (+1/0) at 1.31 eV.", "At a charge of +2, it has 4 P at 2.42 Å, where Mg had 4 P at 2.54 Å. At a charge of +1, with one unpaired electron and 61% of the atoms' spin on one Ge and two P, it has 4 P at 2.47 Å, where Mg had 4 P at 2.54 Å. At a charge of 0, it has 4 P at 2.47 to 2.52 Å, where Mg had 4 P at 2.54 Å, and lies 0.3 Å off the site.", "The charge +1 is stable by only 0.11 eV, which is within this method's error, so it may not be stable at all."]}, "run_times": {"this_property": ["Our DFT code, r²SCAN single point (8 atoms, 75 k-points): 6 s on 4 vCPUs (AMD EPYC).", "Our DFT code, HSE06 single point with band energies (8 atoms, 75 k-points, bands at 2 k-points): 31 s on 16 vCPUs (AMD EPYC).", "Our DFT code, r²SCAN single point with band energies (8 atoms, 5×5×5 k-mesh, bands at 4 k-points): 6 s on 4 vCPUs (AMD EPYC).", "Our DFT code, r²SCAN DFPT Γ-point phonons, permittivity and Born charges with their ground state (8 atoms, 5×5×5 k-mesh, further k-points of its own for the field's response): 55 s on 4 vCPUs (AMD EPYC 9R45).", "pydefect, finite-size charge corrections, 21 runs: 2 to 3 s each on 4 vCPUs, summing to 48 s.", "Its runs, timed or not, include those on the perfect crystal, and the semilocal search for the defect's structures."]}}